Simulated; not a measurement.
{"fragment": "Ni(CO)4", "formula": "NiC4O4", "covered_by": "CO*, 4 in the cell, or 3.8 a nm²", "face": "δ-Ni₂Si(100)", "about": "Part of a network of reactions for the thermal atomic layer deposition of Ni2Si on itself. The slab was cut from the crystal at rev-vdW-DF2's lattice (a = 5.016, b = 3.715, c = 7.040 Å), and is 6.9 Å thick, with its lowest 44% of atoms held and Ni outermost. In rev-vdW-DF2 it had the lowest surface energy, by only 1 to 3%, of 57 endings of 9 low-index faces that aren't polar, each in its smallest cell, at chemical potentials midway between those of the film's equilibria with its two neighbouring solids. In rev-vdW-DF2's tests of this slab with Cl, CO and an adatom, a finer k-mesh than the energies' moved an energy of adsorption by up to 0.007 eV (0.5%), a wider cell (where the site was the same) by 0.009 eV (0.7%), and more held layers by 0.07 eV (5.0%), where the percentages are of those energies' mean size. The film is taken to be this form of the crystal, though it may grow in another, or be amorphous.", "method": "Plane-wave PAW DFT in our DFT code. rev-vdW-DF2 made the structures and vibrations, from starts that learned potentials proposed, and r²SCAN+rVV10, optB88-vdW and RPBE are single points on those structures. optB88-vdW is close kin to rev-vdW-DF2, so their agreement shows little. RPBE has no dispersion, so it binds large fragments too weakly, to the slab and to each other. A star marks what is adsorbed. Energies are electronic, with no zero-point energy unless they say so. PET-MAD ran with D3 dispersion. The slab is Ni48Si24, with its lowest 32 atoms held, in a cell of 1.05 nm² by 25 Å, with a dipole correction. Its k-mesh is 2×2 shifted for structures and 3×3 for energies, which are extrapolated from a Gaussian smearing of 0.2 eV. Each energy had a search for lower electronic states. rev-vdW-DF2's also tested for a magnet, and the other methods have spin only where it found one. In a bond or a structure the slab's atoms are marked (s) and the layer's (l), and z is from the slab's highest atom under the layer alone. Atoms count as bonded within 1.22 times the sum of their covalent radii plus 0.1 Å, and hollows of different stacking aren't told apart. Wavenumbers are with the slab held still, so by the reduced mass the stretch of a bond to one of its atoms is too low, by up to about half where that atom is much the lighter. The layer is held still too, so the stretch of a heavy atom's bond to one of its light atoms can be several times too low. The layer's copies are spectators, and whatever the equation names is added to them. Every structure has that same count, which stay whole on the slab but are arranged anew, and its energy is taken against the layer alone, as its own search arranged it, which needn't be the lowest way. What is added can squeeze the spectators into the rest of a small cell, which can cost more than on a wide face at this coverage. Only a metal atom that is added, bare or in a complex, may bond to spectators, and not if one of its ligands is their like. Any other bond to one counts as another species, and so as another step. Whether such a layer would form, or last at a process's temperature, isn't tested here.", "the_layer_alone_in_rev-vdW-DF2": {"copies_by_their_bonds": {"C to 1 Ni": 4}}, "known_errors": ["Against 9 binding energies of H, O and small molecules on Ru, Rh and Ir, derived from measurements, the mean absolute error was 0.33 eV (29% of the mean size) in rev-vdW-DF2, 0.49 (43%) in r²SCAN+rVV10, 0.33 (29%) in optB88-vdW and 0.29 (25%) in RPBE. In rev-vdW-DF2, all of them were too strong. RPBE's error is mostly that of NH₃ and two alkanes, which it binds too weakly or not at all. In rev-vdW-DF2, 7 differences between them of over 0.2 eV (0.61 on average) were 25% off, and 100% had the right sign. So rev-vdW-DF2 missed our pass mark (0.2 eV and 25%, with differences under 50% off and 85% right in sign). Trends between faces are barely tested. No measured case had a halogen, a precursor or a large ligand, or was on Mo or a compound.", "In all 26 whole reactions that were checked against tabulated enthalpies (of metal halides, carbonyls and RuO₄), all four methods put the way from the gaseous precursor to the film too far uphill, by a mean 1.6 to 1.9 eV a molecule (47% to 57% of the mean size). Their spread doesn't show this error, and how it's shared among the steps is unknown.", "That check is of clean faces. Among spectators only two values were checked, water's binding among O on Ru and CO's barrier to burning among O on Rh (with 0.44 of a layer, against the measured 0.5), and the mean absolute error was 0.18 eV (20% of the mean size) in rev-vdW-DF2, 0.33 (37%) in r²SCAN+rVV10, 0.18 (21%) in optB88-vdW and 0.27 (30%) in RPBE. These are too few for a pass.", "A lower arrangement may exist. A fragment that is no step's reactant has seldom had such a start.", "Of 161 random states and tops on covered faces, a search twice as long from another seed found one lower by over 0.1 eV for 29 (18%), by 1.12 eV at most, and only a higher one for 25. It found one for 1 of the 2 that had none.", "In 14 random cases with no spin in the narrower cells, VASP's r²SCAN+rVV10 gave the saddles' heights over their two ends within 0.008 eV of this program's on average (1.0% of their mean size), and 0.04 eV at worst."], "search": "The learned potential PET-MAD relaxed 56 starts, and then 32 changes to the lowest. The starts brought the free molecule down onto the layer or into a hole in it, or took its poses from the clean face, so a lower form may lie behind a barrier. Some were set aside, as it broke up (19 starts). Another learned potential relaxed the lowest again. DFT relaxed 5 of the proposed structures.", "reaction": "Ni(CO)4(g) → Ni(CO)4*", "its_energy_eV": {"covered": {"rev-vdW-DF2": -1.69, "r²SCAN+rVV10": -1.85, "optB88-vdW": -1.85, "RPBE": -0.29, "range": "1.56 eV, 110% of their mean size (0.16 eV without RPBE)", "signs": "agree"}, "clean": {"rev-vdW-DF2": -2.02, "r²SCAN+rVV10": -2.21, "optB88-vdW": -2.09, "RPBE": -0.99}}, "rise_from_the_clean_face_eV": {"rev-vdW-DF2": 0.34, "r²SCAN+rVV10": 0.36, "optB88-vdW": 0.24, "RPBE": 0.7, "range": "0.46 eV, 112% of their mean size (0.12 eV without RPBE)", "signs": "agree"}, "entrance": "PET-MAD pressed the molecule through the layer onto the slab and lifted it off in several ways, and DFT relaxed only the highest point of the lowest one or two, with the height of its centre held and springs that keep its bonds from stretching far, which can raise it. A point whose layer then moved by over 0.8 Å is passed over, so the easiest way in may be lower. It lay 5.8 Å from the slab, and at -0.13 eV against the free molecule in rev-vdW-DF2. So no clear barrier over the gas was seen, but the potential may hide one further in.", "in_rev-vdW-DF2": {"bonded": "Ni to 2 Ni; C to 1 Ni (×2)", "bonded_on_the_clean_face": "Ni to 2 Ni; C to 1 Ni (×2)", "bonds_to_the_slab_Å": {"Ni1–Ni(s)": [2.52, 2.54], "C4–Ni(s)": [1.83], "C6–Ni(s)": [1.89]}, "own_bonds_Å": {"Ni1–C2": 1.8, "C2–O3": 1.15, "Ni1–C4": 2.04, "C4–O5": 1.17, "Ni1–C6": 1.95, "C6–O7": 1.17, "Ni1–C8": 1.82, "C8–O9": 1.15}, "bader_charge_e": -0.33, "bader_charges_e": {"Ni1": 0.5, "C2": 0.98, "O3": -1.09, "C4": 0.81, "O5": -1.08, "C6": 0.79, "O7": -1.1, "C8": 0.96, "O9": -1.1}, "work_function_eV": {"the_layer_alone": 5.56, "with_it": 5.69}, "wavenumbers_cm-1": "35 50 58 65 71 84 90 105 141 193 229 286 294 336 362 367 394 415 416 431 453 472 488 1837 1885 2020 2059", "to_the_nearest_spectators_Å": ["O7–C(l) 3.12", "O7–C(l) 3.23", "C8–C(l) 3.23"], "structure_Å": "Ni1 0.00 0.00 2.04; C2 0.75 -0.97 3.36; O3 1.20 -1.51 4.27; C4 -1.49 -1.37 1.79; O5 -2.24 -1.82 2.57; C6 1.71 0.77 1.50; O7 2.68 1.05 2.09; C8 -0.82 1.50 2.66; O9 -1.16 2.49 3.12; Ni(s) 0.97 0.62 -0.23; Ni(s) -0.91 -1.26 0.06; C(l) 3.92 3.89 1.73; C(l) 3.92 -1.85 1.40; C(l) -3.90 1.21 1.72"}, "doubts": ["Some of these results are doubtful; see the notes after them."], "notes_on_the_results": {"doubts": ["On PET-MAD 19 of 56 starts of Ni(CO)4* broke up, so it may split where it reaches the slab, as most of those starts put it in a ready hole in the layer. Its state is only the lowest that stayed whole.", "In rev-vdW-DF2 2 of 5 starts of Ni(CO)4* on the clean face didn't stay as they were. The lowest of those became Ni(CO)3* + CO*, 1.31 eV below the given state, which may be short-lived.", "On PET-MAD 45 of 112 starts of Ni(CO)4* on the clean face broke up, so it may split as it lands. Its state is only the lowest that stayed whole."]}, "run_times": ["a search for a fragment's layers with the learned potential PET-MAD (112 atoms): 4,357 s on 16 vCPUs (AMD EPYC).", "anneals by molecular dynamics, and relaxations with a learned potential, and not DFT (80 atoms): 144 s on one shared H100.", "relaxations with a learned potential, and not DFT, 2 runs (80 to 89 atoms): 2 s each on one shared H100.", "rev-vdW-DF2 relaxation of a slab in our DFT code, 10 runs (80 to 89 atoms): 96 to 410 s each on 16 vCPUs (AMD EPYC, Intel Xeon).", "rev-vdW-DF2 single point on a slab in our DFT code, with a search for lower electronic states, 7 runs (80 to 89 atoms): 25 to 1,327 s each on 16 vCPUs (AMD EPYC, Intel Xeon).", "a search for a fragment's poses with the learned potential PET-MAD (81 atoms): 2,002 s on 16 vCPUs (AMD EPYC).", "a search for a fragment's poses among spectators with the learned potential PET-MAD (89 atoms): 1,636 s on 16 vCPUs (Intel Xeon).", "r²SCAN+rVV10 single point on a slab in our DFT code, with a search for lower electronic states, 4 runs (80 to 89 atoms): 125 to 363 s each on 16 vCPUs (AMD EPYC, Intel Xeon).", "optB88-vdW single point on a slab in our DFT code, with a search for lower electronic states, 4 runs (80 to 89 atoms): 48 to 150 s each on 16 vCPUs (AMD EPYC, Intel Xeon).", "RPBE single point on a slab in our DFT code, with a search for lower electronic states, 4 runs (80 to 89 atoms): 36 to 62 s each on 16 vCPUs (AMD EPYC, Intel Xeon).", "rev-vdW-DF2 force constants of an adsorbate by finite differences in our DFT code, 2 runs (89 atoms): 333 to 519 s each on 16 vCPUs (AMD EPYC).", "rev-vdW-DF2 relaxation with a molecule's height held in our DFT code, with the learned potential PET-MAD choosing the steps, 2 runs (89 atoms): 148 to 451 s each on 16 vCPUs (AMD EPYC, Intel Xeon)."]}